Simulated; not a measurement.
{"formula": "C12H10Cu3I3N6", "space_group": "P-1", "property": "electric field gradients and quadrupole couplings", "method": {"name": "r²SCAN+rVV10", "program": "dft", "known_error": "In our tests on 74 crystals, 83 quadrupole couplings of various elements lay typically 10% from the measured ones, and within 25% four times in five, though small ones can be far off."}, "notes": ["The gradients are for atoms at rest. Vzz is the tensor's principal value of largest size. A coupling is the size of eQVzz/h, for the isotope's tabulated quadrupole moment Q (Stone, IAEA, INDC(NDS)-0833, 2021). A site's number counts its element's sites in the structure's order.", "Spin–orbit coupling is left out, which can move the gradients at and beside I. In our tests it moved some heavy elements' by next to nothing, and Bi's in Bi₂Se₃ by over half.", "Our tests had no ²H, and no ¹⁴N in a molecule. Where water or a CH₃, NH₃ or NH₄ group turns, a measured coupling is an average, and can be far smaller.", "The remaining notes are on the crystal's structure and ground state.", "r²SCAN binds monovalent Cu in halides too weakly against divalent Cu and the metal, by 0.3 to 0.5 eV for each Cu atom in our tests against measurement. So it makes the real CuCl, CuBr and CuI unstable, and halides with less Cu too stable.", "r²SCAN+rVV10 puts Cu's and Ag's filled d levels too high, so such a compound's gap is typically 0.6 to 1.1 eV too narrow, and can close."], "caution": "Some of these results are doubtful; see the notes after them.", "values": {"sites": {"Cu1": {"Vzz_1e21_V_per_m2": -4.15, "asymmetry": 0.93, "Vzz_axis": "at 38° to its shortest bond (to N)", "isotope": "63Cu", "quadrupole_coupling_size_MHz": 22.1, "highest_NQR_line_MHz": 12.5}, "Cu2": {"Vzz_1e21_V_per_m2": -6.69, "asymmetry": 0.3, "Vzz_axis": "at 27° to its shortest bond (to N)", "isotope": "63Cu", "quadrupole_coupling_size_MHz": 35.6, "highest_NQR_line_MHz": 18.1}, "Cu3": {"Vzz_1e21_V_per_m2": 8.41, "asymmetry": 0.36, "Vzz_axis": "at 78° to its shortest bond (to Cu)", "isotope": "63Cu", "quadrupole_coupling_size_MHz": 44.7, "highest_NQR_line_MHz": 22.9}, "C1": {"Vzz_1e21_V_per_m2": -1.79, "asymmetry": 0.27}, "C2": {"Vzz_1e21_V_per_m2": -1.81, "asymmetry": 0.24}, "C3": {"Vzz_1e21_V_per_m2": -1.83, "asymmetry": 0.79}, "C4": {"Vzz_1e21_V_per_m2": 2.81, "asymmetry": 0.75}, "C5": {"Vzz_1e21_V_per_m2": 3.48, "asymmetry": 0.17}, "C6": {"Vzz_1e21_V_per_m2": 2.82, "asymmetry": 0.78}, "C7": {"Vzz_1e21_V_per_m2": 3.07, "asymmetry": 0.04}, "C8": {"Vzz_1e21_V_per_m2": 3.12, "asymmetry": 0.91}, "C9": {"Vzz_1e21_V_per_m2": -1.8, "asymmetry": 0.81}, "C10": {"Vzz_1e21_V_per_m2": 3.67, "asymmetry": 0.17}, "C11": {"Vzz_1e21_V_per_m2": 3.26, "asymmetry": 0.8}, "C12": {"Vzz_1e21_V_per_m2": 3.01, "asymmetry": 0.06}, "N1": {"Vzz_1e21_V_per_m2": 6.53, "asymmetry": 0.82, "isotope": "14N", "quadrupole_coupling_size_MHz": 3.23, "highest_NQR_line_MHz": 3.08}, "N2": {"Vzz_1e21_V_per_m2": 6.68, "asymmetry": 0.86, "isotope": "14N", "quadrupole_coupling_size_MHz": 3.3, "highest_NQR_line_MHz": 3.18}, "N3": {"Vzz_1e21_V_per_m2": -6.51, "asymmetry": 0.2, "isotope": "14N", "quadrupole_coupling_size_MHz": 3.22, "highest_NQR_line_MHz": 2.57}, "N4": {"Vzz_1e21_V_per_m2": -7.52, "asymmetry": 0.56, "isotope": "14N", "quadrupole_coupling_size_MHz": 3.72, "highest_NQR_line_MHz": 3.31}, "N5": {"Vzz_1e21_V_per_m2": -7.05, "asymmetry": 0.21, "isotope": "14N", "quadrupole_coupling_size_MHz": 3.49, "highest_NQR_line_MHz": 2.8}, "N6": {"Vzz_1e21_V_per_m2": -12.7, "asymmetry": 0.82, "isotope": "14N", "quadrupole_coupling_size_MHz": 6.27, "highest_NQR_line_MHz": 5.98}, "H1": {"Vzz_1e21_V_per_m2": 2.72, "asymmetry": 0.08, "isotope": "2H", "quadrupole_coupling_size_MHz": 0.188, "highest_NQR_line_MHz": 0.145}, "H2": {"Vzz_1e21_V_per_m2": 2.75, "asymmetry": 0.09, "isotope": "2H", "quadrupole_coupling_size_MHz": 0.19, "highest_NQR_line_MHz": 0.147}, "H3": {"Vzz_1e21_V_per_m2": 2.87, "asymmetry": 0.06, "isotope": "2H", "quadrupole_coupling_size_MHz": 0.198, "highest_NQR_line_MHz": 0.152}, "H4": {"Vzz_1e21_V_per_m2": 2.87, "asymmetry": 0.06, "isotope": "2H", "quadrupole_coupling_size_MHz": 0.199, "highest_NQR_line_MHz": 0.152}, "H5": {"Vzz_1e21_V_per_m2": 2.75, "asymmetry": 0.08, "isotope": "2H", "quadrupole_coupling_size_MHz": 0.19, "highest_NQR_line_MHz": 0.146}, "H6": {"Vzz_1e21_V_per_m2": 2.88, "asymmetry": 0.06, "isotope": "2H", "quadrupole_coupling_size_MHz": 0.199, "highest_NQR_line_MHz": 0.152}, "H7": {"Vzz_1e21_V_per_m2": 3.45, "asymmetry": 0.18, "isotope": "2H", "quadrupole_coupling_size_MHz": 0.239, "highest_NQR_line_MHz": 0.189}, "H8": {"Vzz_1e21_V_per_m2": 2.77, "asymmetry": 0.07, "isotope": "2H", "quadrupole_coupling_size_MHz": 0.192, "highest_NQR_line_MHz": 0.147}, "H9": {"Vzz_1e21_V_per_m2": 2.91, "asymmetry": 0.06, "isotope": "2H", "quadrupole_coupling_size_MHz": 0.201, "highest_NQR_line_MHz": 0.154}, "H10": {"Vzz_1e21_V_per_m2": 3.22, "asymmetry": 0.2, "isotope": "2H", "quadrupole_coupling_size_MHz": 0.222, "highest_NQR_line_MHz": 0.178}, "I1": {"Vzz_1e21_V_per_m2": 31.7, "asymmetry": 0.32, "isotope": "127I", "quadrupole_coupling_size_MHz": 527, "highest_NQR_line_MHz": 155}, "I2": {"Vzz_1e21_V_per_m2": 24.9, "asymmetry": 0.48, "isotope": "127I", "quadrupole_coupling_size_MHz": 414, "highest_NQR_line_MHz": 119}, "I3": {"Vzz_1e21_V_per_m2": 25.1, "asymmetry": 0.78, "isotope": "127I", "quadrupole_coupling_size_MHz": 417, "highest_NQR_line_MHz": 114}}}, "structure": {"cell": {"a": 7.328, "b": 7.7, "c": 15.88, "alpha": 78.82, "beta": 88.84, "gamma": 89.67}, "sites": [["Cu", "2i", 0.1648, 0.2715, 0.1752], ["Cu", "2i", 0.1799, 0.4272, 0.3751], ["Cu", "2i", 0.2661, 0.9914, 0.2706], ["C", "2i", 0.1305, 0.3803, 0.7115], ["C", "2i", 0.155, 0.4891, 0.8281], ["C", "2i", 0.1586, 0.2776, 0.6446], ["C", "2i", 0.1624, 0.3699, 0.56], ["C", "2i", 0.1758, 0.0937, 0.6599], ["C", "2i", 0.1939, 0.3962, 0.9855], ["C", "2i", 0.1949, 0.0113, 0.59], ["C", "2i", 0.1962, 0.1127, 0.508], ["C", "2i", 0.2153, 0.5224, 0.9105], ["C", "2i", 0.2908, 0.6861, 0.9151], ["C", "2i", 0.321, 0.5817, 0.0656], ["C", "2i", 0.3473, 0.7143, 0.9939], ["N", "2i", 0.015, 0.5145, 0.7068], ["N", "2i", 0.0298, 0.5827, 0.7804], ["N", "2i", 0.1802, 0.2903, 0.4925], ["N", "2i", 0.2197, 0.3609, 0.7874], ["N", "2i", 0.2431, 0.426, 0.0622], ["N", "2i", 0.3565, 0.2408, 0.8193], ["H", "2i", 0.1323, 0.2684, 0.9849], ["H", "2i", 0.1547, 0.5134, 0.5459], ["H", "2i", 0.1709, 0.0161, 0.7245], ["H", "2i", 0.2086, 0.8689, 0.5986], ["H", "2i", 0.212, 0.0519, 0.4522], ["H", "2i", 0.3084, 0.7854, 0.8572], ["H", "2i", 0.2961, 0.1202, 0.8385], ["H", "2i", 0.3631, 0.5996, 0.1284], ["H", "2i", 0.4109, 0.8371, 1.0008], ["H", "2i", 0.448, 0.2349, 0.7703], ["I", "2i", 0.1049, 0.9666, 0.133], ["I", "2i", 0.3415, 0.7308, 0.3868], ["I", "2i", 0.4312, 0.2758, 0.287]], "relaxed_in": "r²SCAN+rVV10", "starting_structure": "a measured one from the Crystallography Open Database"}, "ground_state": {"method": "r²SCAN+rVV10", "program": "dft", "energy_above_hull_meV_per_atom": 238, "magnetic_order": "none"}, "notes_on_the_results": {"notes": ["By Löwdin's projections, Cu1's d orbitals hold 9.80 electrons, and dxy + dx²−y² − (dxz + dyz)/2 − dz² is +0.02, with z along the axis of Vzz; Cu2's d orbitals hold 9.77 electrons, and dxy + dx²−y² − (dxz + dyz)/2 − dz² is +0.11, with z along the axis of Vzz; Cu3's d orbitals hold 9.88 electrons, and dxy + dx²−y² − (dxz + dyz)/2 − dz² is −0.02, with z along the axis of Vzz. These counts move charge from anions to cations, so they compare only between sites with like neighbours, and to about 0.03 electron. A positive imbalance makes Vzz more positive, but uneven p orbitals, which aren't counted, often outweigh it.", "Where the asymmetry is near 1, Vzz's sign and axis say little.", "The remaining notes are on the crystal's structure and ground state.", "Its volume ends 6% smaller than in the measured structure from which it began. The calculation leaves out thermal and zero-point expansion."]}, "run_times": {"this_property": ["r²SCAN+rVV10 single point with electric field gradients (68 atoms, 50 k-points): 61 s on 16 vCPUs (AMD EPYC).", "r²SCAN+rVV10 single point (68 atoms, 50 k-points): 97 s on 16 vCPUs (AMD EPYC).", "Together these used 42 vCPU-minutes."]}}